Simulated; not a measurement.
{"material": "amorphous Ta₀.₈Si₀.₂O₂.₄ on GaN", "family": "amorphous insulators on GaN and silicon carbide", "design": {"channel": "GaN", "host": "Ta", "guest": "Si", "share": 0.2, "nitrogen": 0}, "what": "one periodic stack of amorphous Ta₀.₈Si₀.₂O₂.₄ and GaN(0001), with two interfaces", "formula": "Ga120Ta24H18N120O81Si6", "method": "Quenched from the melt with the learned potential PET-MAD, and partly relaxed in r²SCAN with the channel's inner planes held. The barriers use this stack's line-up, HSE06 edges for the channel, and dielectric-dependent PBE0 edges for the vibrating glass. The channel is two mirrored halves, whose backs are capped with hydrogen and face each other across a gap.", "check_against_measurements": {"summary": "Barriers for holes were compared with 18 photoemission values from three groups, mostly of simple oxides on GaN. A change of insulator within one group's values was 0.63 eV off, against 1.03 eV for predicting no change, but among the metal oxides alone it was hardly better than predicting no change. Barriers for electrons failed the same check (1.6 eV off, no better than no change), and oxynitrides, the interface's own dipole and the other properties are unchecked.", "properties": {"barrier for holes": {"bar": "missed, with an error in a change of 0.63 eV, where 0.5 was allowed and predicting no change gives 1.03", "least_change_taken_as_resolved": "0.65 eV"}}, "failed": {"barrier for electrons": "an error in a change of 1.63 eV, against a bar of 0.50 and 1.60 for predicting no change"}}, "known_limit": "Against 12 measured cases on GaN and SiC, ten of this method's conduction edges were within about 0.8 eV, as often high as low. MgO's was about 3 eV too low, and that of an oxide of Al and Ti 1.5 eV too high. So a change in the barrier for electrons between insulators was no better than predicting none.", "caveats": ["By our own rule, a cell is partly crystallised if its cations' strongest Bragg peak is over half a perfect crystal's. Glassy ones have 0.15 to 0.4 of it, and some lie between.", "The hybrid's gaps of these glasses can miss those of real films by about 2 eV either way. Silica's is 9.9 eV against a measured 8.9 (Afanas'ev and Stesmans, 2000), and MgO's barriers on GaN are 2.3 eV for holes and 0.1 for electrons, against a measured 1.2 and 2.8 (Supardan and colleagues, 2019)."], "against_photoemission": "This very pair wasn't compared. In the check's Ta₂O₅ on GaN, the insulator's conduction edge over the channel's valence edge is 0.78 eV above one group's measured value, and the barrier for holes is 0.44 eV above one group's measured value. This design may miss by another amount.", "quench_ps": 13.8, "partly_crystallised": false, "strongest_bragg_peak_of_the_cations": 0.281, "barriers_ev": {"electrons": 1.272, "holes": 1.629}, "r2scan_gap_at_one_k_point_ev": 2.115, "largest_force_left_ev_angstrom": 0.05, "structure_from_learned_potential": {"lattice_angstrom": [[9.567, 5.524, 0.0], [-9.567, 5.524, 0.0], [0.0, 0.0, 46.749]], "sites_fractional": [["Ga", 0.9995, 0.4986, 0.595], ["Ga", 0.1588, 0.8371, 0.6022], ["Ga", 0.9967, 0.9998, 0.5992], ["Ga", 0.1739, 0.3363, 0.6026], ["Ga", 0.3357, 0.6669, 0.5977], ["Ga", 0.3367, 0.1706, 0.5985], ["Ga", 0.5004, 0.4989, 0.5998], ["Ga", 0.6663, 0.8297, 0.6007], ["Ga", 0.4981, 0.999, 0.6006], ["Ga", 0.6633, 0.3304, 0.5998], ["Ga", 0.833, 0.6681, 0.5991], ["Ga", 0.8248, 0.1588, 0.5997], ["N", 0.1648, 0.67, 0.5876], ["N", 0.3291, 0.9975, 0.5873], ["N", 0.1655, 0.1679, 0.5867], ["N", 0.3343, 0.4995, 0.5855], ["N", 0.5027, 0.8349, 0.5865], ["N", 0.504, 0.3369, 0.5849], ["N", 0.6649, 0.6658, 0.5854], ["N", 0.8295, 0.9969, 0.5858], ["N", 0.6645, 0.1656, 0.5853], ["N", 0.8331, 0.4985, 0.5866], ["N", 0.9963, 0.8337, 0.5852], ["N", 0.9998, 0.3296, 0.5888], ["Ga", 0.1674, 0.669, 0.5445], ["Ga", 0.3328, 0.9995, 0.5452], ["Ga", 0.1664, 0.167, 0.545], ["Ga", 0.3338, 0.4992, 0.5444], ["Ga", 0.5019, 0.8346, 0.5447], ["Ga", 0.5009, 0.3344, 0.544], ["Ga", 0.6659, 0.6667, 0.5444], ["Ga", 0.8325, 0.9987, 0.5445], ["Ga", 0.6661, 0.1664, 0.5444], ["Ga", 0.8317, 0.4996, 0.5442], ["Ga", 0.9997, 0.8336, 0.5443], ["Ga", 0.0004, 0.3312, 0.5449], ["N", 0.0, 0.5, 0.5309], ["N", 0.1667, 0.8333, 0.5309], ["N", 0.0, 0.0, 0.5309], ["N", 0.1667, 0.3333, 0.5309], ["N", 0.3333, 0.6667, 0.5309], ["N", 0.3333, 0.1667, 0.5309], ["N", 0.5, 0.5, 0.5309], ["N", 0.6667, 0.8333, 0.5309], ["N", 0.5, 0.0, 0.5309], ["N", 0.6667, 0.3333, 0.5309], ["N", 0.8333, 0.6667, 0.5309], ["N", 0.8333, 0.1667, 0.5309], ["Ga", 0.0, 0.5, 0.4891], ["Ga", 0.1667, 0.8333, 0.4891], ["Ga", 0.0, 0.0, 0.4891], ["Ga", 0.1667, 0.3333, 0.4891], ["Ga", 0.3333, 0.6667, 0.4891], ["Ga", 0.3333, 0.1667, 0.4891], ["Ga", 0.5, 0.5, 0.4891], ["Ga", 0.6667, 0.8333, 0.4891], ["Ga", 0.5, 0.0, 0.4891], ["Ga", 0.6667, 0.3333, 0.4891], ["Ga", 0.8333, 0.6667, 0.4891], ["Ga", 0.8333, 0.1667, 0.4891], ["N", 0.1667, 0.6667, 0.4754], ["N", 0.3333, 1.0, 0.4754], ["N", 0.1667, 0.1667, 0.4754], ["N", 0.3333, 0.5, 0.4754], ["N", 0.5, 0.8333, 0.4754], ["N", 0.5, 0.3333, 0.4754], ["N", 0.6667, 0.6667, 0.4754], ["N", 0.8333, 1.0, 0.4754], ["N", 0.6667, 0.1667, 0.4754], ["N", 0.8333, 0.5, 0.4754], ["N", 0.0, 0.8333, 0.4754], ["N", 1.0, 0.3333, 0.4754], ["Ga", 0.1667, 0.6667, 0.4335], ["Ga", 0.3333, 1.0, 0.4335], ["Ga", 0.1667, 0.1667, 0.4335], ["Ga", 0.3333, 0.5, 0.4335], ["Ga", 0.5, 0.8333, 0.4335], ["Ga", 0.5, 0.3333, 0.4335], ["Ga", 0.6667, 0.6667, 0.4335], ["Ga", 0.8333, 1.0, 0.4335], ["Ga", 0.6667, 0.1667, 0.4335], ["Ga", 0.8333, 0.5, 0.4335], ["Ga", 0.0, 0.8333, 0.4335], ["Ga", 1.0, 0.3333, 0.4335], ["N", 0.0, 0.5, 0.4198], ["N", 0.1667, 0.8333, 0.4198], ["N", 0.0, 0.0, 0.4198], ["N", 0.1667, 0.3333, 0.4198], ["N", 0.3333, 0.6667, 0.4198], ["N", 0.3333, 0.1667, 0.4198], ["N", 0.5, 0.5, 0.4198], ["N", 0.6667, 0.8333, 0.4198], ["N", 0.5, 0.0, 0.4198], ["N", 0.6667, 0.3333, 0.4198], ["N", 0.8333, 0.6667, 0.4198], ["N", 0.8333, 0.1667, 0.4198], ["Ga", 0.0, 0.5, 0.378], ["Ga", 0.1667, 0.8333, 0.378], ["Ga", 0.0, 0.0, 0.378], ["Ga", 0.1667, 0.3333, 0.378], ["Ga", 0.3333, 0.6667, 0.378], ["Ga", 0.3333, 0.1667, 0.378], ["Ga", 0.5, 0.5, 0.378], ["Ga", 0.6667, 0.8333, 0.378], ["Ga", 0.5, 0.0, 0.378], ["Ga", 0.6667, 0.3333, 0.378], ["Ga", 0.8333, 0.6667, 0.378], ["Ga", 0.8333, 0.1667, 0.378], ["N", 0.1667, 0.6667, 0.3643], ["N", 0.3333, 1.0, 0.3643], ["N", 0.1667, 0.1667, 0.3643], ["N", 0.3333, 0.5, 0.3643], ["N", 0.5, 0.8333, 0.3643], ["N", 0.5, 0.3333, 0.3643], ["N", 0.6667, 0.6667, 0.3643], ["N", 0.8333, 1.0, 0.3643], ["N", 0.6667, 0.1667, 0.3643], ["N", 0.8333, 0.5, 0.3643], ["N", 0.0, 0.8333, 0.3643], ["N", 1.0, 0.3333, 0.3643], ["H", 0.3333, 1.0, 0.3424], ["H", 0.1667, 0.1667, 0.3424], ["H", 0.3333, 0.5, 0.3424], ["H", 0.5, 0.8333, 0.3424], ["H", 0.6667, 0.6667, 0.3424], ["H", 0.6667, 0.1667, 0.3424], ["H", 0.8333, 0.5, 0.3424], ["H", 0.0, 0.8333, 0.3424], ["H", 1.0, 0.3333, 0.3424], ["Ga", 0.0016, 0.5003, 0.0012], ["Ga", 0.1629, 0.8298, 0.9982], ["Ga", 0.0033, 0.0024, 0.9999], ["Ga", 0.16, 0.3277, 0.0014], ["Ga", 0.3378, 0.6682, 0.9993], ["Ga", 0.3286, 0.1663, 0.0001], ["Ga", 0.4991, 0.5014, 0.0016], ["Ga", 0.6726, 0.84, 0.0019], ["Ga", 0.5011, 0.9978, 0.9998], ["Ga", 0.6592, 0.3308, 0.0], ["Ga", 0.8313, 0.6714, 0.9989], ["Ga", 0.8341, 0.1746, 0.9975], ["N", 0.1706, 0.6687, 0.0131], ["N", 0.3321, 0.9979, 0.0116], ["N", 0.1659, 0.1648, 0.0154], ["N", 0.3288, 0.498, 0.0131], ["N", 0.5018, 0.8344, 0.0145], ["N", 0.4963, 0.3323, 0.0147], ["N", 0.6651, 0.669, 0.0144], ["N", 0.839, 0.0101, 0.0133], ["N", 0.6649, 0.1667, 0.0133], ["N", 0.83, 0.5009, 0.0118], ["N", 0.0008, 0.8334, 0.0137], ["N", 0.9961, 0.3331, 0.0149], ["Ga", 0.1678, 0.6675, 0.055], ["Ga", 0.333, 0.9996, 0.0545], ["Ga", 0.1665, 0.1661, 0.0561], ["Ga", 0.3324, 0.4998, 0.0553], ["Ga", 0.5002, 0.8335, 0.0557], ["Ga", 0.4994, 0.3327, 0.0558], ["Ga", 0.6669, 0.667, 0.0558], ["Ga", 0.8352, 0.0028, 0.0551], ["Ga", 0.6672, 0.1666, 0.055], ["Ga", 0.8326, 0.5003, 0.0547], ["Ga", 0.0005, 0.8335, 0.0551], ["Ga", 0.9988, 0.3324, 0.0558], ["N", 0.0, 0.5, 0.0692], ["N", 0.1667, 0.8333, 0.0692], ["N", 0.0, 0.0, 0.0692], ["N", 0.1667, 0.3333, 0.0692], ["N", 0.3333, 0.6667, 0.0692], ["N", 0.3333, 0.1667, 0.0692], ["N", 0.5, 0.5, 0.0692], ["N", 0.6667, 0.8333, 0.0692], ["N", 0.5, 0.0, 0.0692], ["N", 0.6667, 0.3333, 0.0692], ["N", 0.8333, 0.6667, 0.0692], ["N", 0.8333, 0.1667, 0.0692], ["Ga", 0.0, 0.5, 0.1111], ["Ga", 0.1667, 0.8333, 0.1111], ["Ga", 0.0, 0.0, 0.1111], ["Ga", 0.1667, 0.3333, 0.1111], ["Ga", 0.3333, 0.6667, 0.1111], ["Ga", 0.3333, 0.1667, 0.1111], ["Ga", 0.5, 0.5, 0.1111], ["Ga", 0.6667, 0.8333, 0.1111], ["Ga", 0.5, 0.0, 0.1111], ["Ga", 0.6667, 0.3333, 0.1111], ["Ga", 0.8333, 0.6667, 0.1111], ["Ga", 0.8333, 0.1667, 0.1111], ["N", 0.1667, 0.6667, 0.1248], ["N", 0.3333, 1.0, 0.1248], ["N", 0.1667, 0.1667, 0.1248], ["N", 0.3333, 0.5, 0.1248], ["N", 0.5, 0.8333, 0.1248], ["N", 0.5, 0.3333, 0.1248], ["N", 0.6667, 0.6667, 0.1248], ["N", 0.8333, 1.0, 0.1248], ["N", 0.6667, 0.1667, 0.1248], ["N", 0.8333, 0.5, 0.1248], ["N", 0.0, 0.8333, 0.1248], ["N", 1.0, 0.3333, 0.1248], ["Ga", 0.1667, 0.6667, 0.1667], ["Ga", 0.3333, 1.0, 0.1667], ["Ga", 0.1667, 0.1667, 0.1667], ["Ga", 0.3333, 0.5, 0.1667], ["Ga", 0.5, 0.8333, 0.1667], ["Ga", 0.5, 0.3333, 0.1667], ["Ga", 0.6667, 0.6667, 0.1667], ["Ga", 0.8333, 1.0, 0.1667], ["Ga", 0.6667, 0.1667, 0.1667], ["Ga", 0.8333, 0.5, 0.1667], ["Ga", 0.0, 0.8333, 0.1667], ["Ga", 1.0, 0.3333, 0.1667], ["N", 0.0, 0.5, 0.1804], ["N", 0.1667, 0.8333, 0.1804], ["N", 0.0, 0.0, 0.1804], ["N", 0.1667, 0.3333, 0.1804], ["N", 0.3333, 0.6667, 0.1804], ["N", 0.3333, 0.1667, 0.1804], ["N", 0.5, 0.5, 0.1804], ["N", 0.6667, 0.8333, 0.1804], ["N", 0.5, 0.0, 0.1804], ["N", 0.6667, 0.3333, 0.1804], ["N", 0.8333, 0.6667, 0.1804], ["N", 0.8333, 0.1667, 0.1804], ["Ga", 0.0, 0.5, 0.2222], ["Ga", 0.1667, 0.8333, 0.2222], ["Ga", 0.0, 0.0, 0.2222], ["Ga", 0.1667, 0.3333, 0.2222], ["Ga", 0.3333, 0.6667, 0.2222], ["Ga", 0.3333, 0.1667, 0.2222], ["Ga", 0.5, 0.5, 0.2222], ["Ga", 0.6667, 0.8333, 0.2222], ["Ga", 0.5, 0.0, 0.2222], ["Ga", 0.6667, 0.3333, 0.2222], ["Ga", 0.8333, 0.6667, 0.2222], ["Ga", 0.8333, 0.1667, 0.2222], ["N", 0.1667, 0.6667, 0.2359], ["N", 0.3333, 1.0, 0.2359], ["N", 0.1667, 0.1667, 0.2359], ["N", 0.3333, 0.5, 0.2359], ["N", 0.5, 0.8333, 0.2359], ["N", 0.5, 0.3333, 0.2359], ["N", 0.6667, 0.6667, 0.2359], ["N", 0.8333, 1.0, 0.2359], ["N", 0.6667, 0.1667, 0.2359], ["N", 0.8333, 0.5, 0.2359], ["N", 0.0, 0.8333, 0.2359], ["N", 1.0, 0.3333, 0.2359], ["H", 0.3333, 1.0, 0.2577], ["H", 0.1667, 0.1667, 0.2577], ["H", 0.3333, 0.5, 0.2577], ["H", 0.5, 0.8333, 0.2577], ["H", 0.6667, 0.6667, 0.2577], ["H", 0.6667, 0.1667, 0.2577], ["H", 0.8333, 0.5, 0.2577], ["H", 0.0, 0.8333, 0.2577], ["H", 1.0, 0.3333, 0.2577], ["Ta", 0.5362, 0.8267, 0.9374], ["O", 0.5865, 0.7335, 0.7263], ["O", 0.3836, 0.7185, 0.7497], ["O", 0.6353, 0.6548, 0.823], ["O", 0.0187, 0.557, 0.911], ["Ta", 0.6437, 0.1602, 0.6616], ["Ta", 0.5354, 0.9099, 0.8745], ["O", 0.0874, 0.9462, 0.7861], ["O", 0.6004, 0.2877, 0.9612], ["O", 0.1483, 0.1825, 0.8236], ["O", 0.9341, 0.7774, 0.8357], ["O", 0.9484, 0.2371, 0.8358], ["Ta", 0.9505, 0.3748, 0.9307], ["O", 0.023, 0.4854, 0.9631], ["O", 0.5949, 0.5479, 0.7523], ["O", 0.8265, 0.7107, 0.9613], ["Ta", 0.4361, 0.5816, 0.7547], ["O", 0.9776, 0.0046, 0.6383], ["O", 0.4311, 0.2408, 0.8662], ["O", 0.4149, 0.5698, 0.7943], ["O", 0.6867, 0.2559, 0.7636], ["O", 0.2828, 0.0064, 0.6718], ["O", 0.5074, 0.0129, 0.6391], ["O", 0.4421, 0.9969, 0.8648], ["O", 0.9813, 0.4598, 0.7596], ["Ta", 0.2649, 0.5641, 0.6683], ["O", 0.226, 0.3793, 0.6401], ["O", 0.6615, 0.7775, 0.9159], ["O", 0.3987, 0.6969, 0.9612], ["O", 0.6116, 0.9889, 0.749], ["O", 0.8051, 0.6471, 0.6373], ["Ta", 0.4482, 0.3366, 0.939], ["Ta", 0.8145, 0.4492, 0.7606], ["Ta", 0.8166, 0.9932, 0.6673], ["O", 0.2968, 0.3296, 0.9206], ["Ta", 0.0576, 0.9814, 0.8235], ["O", 0.6902, 0.4715, 0.8556], ["Ta", 0.839, 0.8501, 0.9351], ["O", 0.1872, 0.0799, 0.9061], ["O", 0.8052, 0.539, 0.7947], ["Si", 0.8167, 0.0822, 0.8278], ["O", 0.4215, 0.2771, 0.6969], ["Si", 0.5402, 0.4003, 0.8743], ["O", 0.9407, 0.7828, 0.9108], ["O", 0.3516, 0.722, 0.6922], ["Si", 0.1063, 0.3046, 0.8229], ["O", 0.0425, 0.2941, 0.9138], ["O", 0.7021, 0.8765, 0.9629], ["Si", 0.72, 0.1237, 0.7662], ["Si", 0.6741, 0.6483, 0.6516], ["Ta", 0.3558, 0.081, 0.7074], ["O", 0.1916, 0.9917, 0.8495], ["Ta", 0.106, 0.1687, 0.9327], ["O", 0.779, 0.1071, 0.638], ["Ta", 0.4235, 0.579, 0.8351], ["O", 0.4277, 0.7689, 0.9027], ["O", 0.5255, 0.5189, 0.6396], ["O", 0.7359, 0.095, 0.7997], ["O", 0.8932, 0.8918, 0.6852], ["Ta", 0.6259, 0.1644, 0.9346], ["O", 0.1423, 0.7977, 0.9588], ["Ta", 0.0792, 0.7434, 0.9218], ["O", 0.528, 0.988, 0.9596], ["Ta", 0.7714, 0.6133, 0.8282], ["O", 0.1656, 0.1522, 0.6759], ["Ta", 0.3333, 0.3126, 0.6658], ["O", 0.8103, 0.2141, 0.9582], ["O", 0.0979, 0.3398, 0.7897], ["O", 0.2274, 0.4477, 0.8376], ["O", 0.8813, 0.8288, 0.7428], ["O", 0.6555, 0.9581, 0.6885], ["O", 0.3712, 0.9295, 0.7243], ["O", 0.5791, 0.4243, 0.9073], ["O", 0.4615, 0.1441, 0.9162], ["O", 0.8106, 0.2981, 0.6837], ["O", 0.0656, 0.1483, 0.7414], ["O", 0.3049, 0.1806, 0.9613], ["O", 0.2261, 0.8597, 0.8987], ["O", 0.4711, 0.4936, 0.8638], ["O", 0.4577, 0.7509, 0.8464], ["O", 0.0647, 0.3941, 0.7125], ["O", 0.0983, 0.8407, 0.6389], ["O", 0.3678, 0.2276, 0.6352], ["Ta", 0.3096, 0.0567, 0.8836], ["O", 0.3405, 0.6687, 0.6363], ["O", 0.9292, 0.0288, 0.9154], ["Ta", 0.0848, 0.9543, 0.6675], ["O", 0.8692, 0.1881, 0.7508], ["O", 0.0632, 0.4621, 0.6623], ["O", 0.0077, 0.9949, 0.9604], ["O", 0.1125, 0.9245, 0.71], ["O", 0.1017, 0.2684, 0.9652], ["Si", 0.9673, 0.3309, 0.6843], ["Ta", 0.0639, 0.3204, 0.7498], ["O", 0.5047, 0.4876, 0.9626], ["O", 0.5437, 0.1364, 0.6952], ["O", 0.3557, 0.4809, 0.686], ["Ta", 0.7286, 0.6772, 0.725], ["O", 0.9482, 0.1744, 0.6804], ["O", 0.6808, 0.6307, 0.6859], ["O", 0.281, 0.1015, 0.7445], ["O", 0.8849, 0.9836, 0.8213], ["O", 0.7064, 0.011, 0.8533], ["O", 0.8078, 0.5484, 0.7293], ["Ta", 0.084, 0.9931, 0.7456], ["O", 0.2742, 0.424, 0.7445], ["Ta", 0.4872, 0.8552, 0.7204], ["O", 0.6852, 0.803, 0.6414], ["O", 0.6622, 0.3038, 0.6383], ["O", 0.6254, 0.0111, 0.9106], ["O", 0.7714, 0.3032, 0.9117]]}, "structure_after_r2scan": {"lattice_angstrom": [[9.567, 5.524, 0.0], [-9.567, 5.524, 0.0], [0.0, 0.0, 46.749]], "sites_fractional": [["Ga", 0.0003, 0.4978, 0.5964], ["Ga", 0.1596, 0.8361, 0.6021], ["Ga", 0.9971, 0.9985, 0.5996], ["Ga", 0.1742, 0.3353, 0.6027], ["Ga", 0.3358, 0.666, 0.5989], ["Ga", 0.3379, 0.17, 0.5985], ["Ga", 0.5013, 0.4983, 0.5997], ["Ga", 0.6668, 0.8283, 0.601], ["Ga", 0.4987, 0.9987, 0.6009], ["Ga", 0.6643, 0.3303, 0.6001], ["Ga", 0.8341, 0.667, 0.5992], ["Ga", 0.8253, 0.158, 0.6001], ["N", 0.1657, 0.6689, 0.5879], ["N", 0.3303, 0.997, 0.5873], ["N", 0.1661, 0.1668, 0.587], ["N", 0.3349, 0.4993, 0.5858], ["N", 0.5028, 0.8338, 0.587], ["N", 0.5048, 0.3364, 0.5849], ["N", 0.6659, 0.6654, 0.5855], ["N", 0.8297, 0.996, 0.5861], ["N", 0.6653, 0.1652, 0.5856], ["N", 0.8342, 0.4977, 0.5867], ["N", 0.9968, 0.8332, 0.5853], ["N", 0.0002, 0.3289, 0.589], ["Ga", 0.1674, 0.6686, 0.5447], ["Ga", 0.333, 0.9994, 0.5452], ["Ga", 0.1665, 0.1669, 0.5451], ["Ga", 0.3339, 0.4994, 0.5446], ["Ga", 0.5017, 0.8343, 0.5451], ["Ga", 0.5011, 0.3344, 0.5441], ["Ga", 0.6662, 0.6668, 0.5445], ["Ga", 0.8325, 0.9987, 0.5447], ["Ga", 0.6662, 0.1664, 0.5446], ["Ga", 0.8321, 0.4996, 0.5444], ["Ga", 0.9997, 0.8336, 0.5444], ["Ga", 0.0004, 0.3313, 0.5451], ["N", 0.0, 0.5, 0.5309], ["N", 0.1667, 0.8333, 0.5309], ["N", 0.0, 0.0, 0.5309], ["N", 0.1667, 0.3333, 0.5309], ["N", 0.3333, 0.6667, 0.5309], ["N", 0.3333, 0.1667, 0.5309], ["N", 0.5, 0.5, 0.5309], ["N", 0.6667, 0.8333, 0.5309], ["N", 0.5, 0.0, 0.5309], ["N", 0.6667, 0.3333, 0.5309], ["N", 0.8333, 0.6667, 0.5309], ["N", 0.8333, 0.1667, 0.5309], ["Ga", 0.0, 0.5, 0.4891], ["Ga", 0.1667, 0.8333, 0.4891], ["Ga", 0.0, 0.0, 0.4891], ["Ga", 0.1667, 0.3333, 0.4891], ["Ga", 0.3333, 0.6667, 0.4891], ["Ga", 0.3333, 0.1667, 0.4891], ["Ga", 0.5, 0.5, 0.4891], ["Ga", 0.6667, 0.8333, 0.4891], ["Ga", 0.5, 0.0, 0.4891], ["Ga", 0.6667, 0.3333, 0.4891], ["Ga", 0.8333, 0.6667, 0.4891], ["Ga", 0.8333, 0.1667, 0.4891], ["N", 0.1667, 0.6667, 0.4754], ["N", 0.3333, 1.0, 0.4754], ["N", 0.1667, 0.1667, 0.4754], ["N", 0.3333, 0.5, 0.4754], ["N", 0.5, 0.8333, 0.4754], ["N", 0.5, 0.3333, 0.4754], ["N", 0.6667, 0.6667, 0.4754], ["N", 0.8333, 1.0, 0.4754], ["N", 0.6667, 0.1667, 0.4754], ["N", 0.8333, 0.5, 0.4754], ["N", 0.0, 0.8333, 0.4754], ["N", 1.0, 0.3333, 0.4754], ["Ga", 0.1667, 0.6667, 0.4335], ["Ga", 0.3333, 1.0, 0.4335], ["Ga", 0.1667, 0.1667, 0.4335], ["Ga", 0.3333, 0.5, 0.4335], ["Ga", 0.5, 0.8333, 0.4335], ["Ga", 0.5, 0.3333, 0.4335], ["Ga", 0.6667, 0.6667, 0.4335], ["Ga", 0.8333, 1.0, 0.4335], ["Ga", 0.6667, 0.1667, 0.4335], ["Ga", 0.8333, 0.5, 0.4335], ["Ga", 0.0, 0.8333, 0.4335], ["Ga", 1.0, 0.3333, 0.4335], ["N", 0.0, 0.5, 0.4198], ["N", 0.1667, 0.8333, 0.4198], ["N", 0.0, 0.0, 0.4198], ["N", 0.1667, 0.3333, 0.4198], ["N", 0.3333, 0.6667, 0.4198], ["N", 0.3333, 0.1667, 0.4198], ["N", 0.5, 0.5, 0.4198], ["N", 0.6667, 0.8333, 0.4198], ["N", 0.5, 0.0, 0.4198], ["N", 0.6667, 0.3333, 0.4198], ["N", 0.8333, 0.6667, 0.4198], ["N", 0.8333, 0.1667, 0.4198], ["Ga", 0.0, 0.5, 0.378], ["Ga", 0.1667, 0.8333, 0.378], ["Ga", 0.0, 0.0, 0.378], ["Ga", 0.1667, 0.3333, 0.378], ["Ga", 0.3333, 0.6667, 0.378], ["Ga", 0.3333, 0.1667, 0.378], ["Ga", 0.5, 0.5, 0.378], ["Ga", 0.6667, 0.8333, 0.378], ["Ga", 0.5, 0.0, 0.378], ["Ga", 0.6667, 0.3333, 0.378], ["Ga", 0.8333, 0.6667, 0.378], ["Ga", 0.8333, 0.1667, 0.378], ["N", 0.1667, 0.6667, 0.3643], ["N", 0.3333, 1.0, 0.3643], ["N", 0.1667, 0.1667, 0.3643], ["N", 0.3333, 0.5, 0.3643], ["N", 0.5, 0.8333, 0.3643], ["N", 0.5, 0.3333, 0.3643], ["N", 0.6667, 0.6667, 0.3643], ["N", 0.8333, 1.0, 0.3643], ["N", 0.6667, 0.1667, 0.3643], ["N", 0.8333, 0.5, 0.3643], ["N", 0.0, 0.8333, 0.3643], ["N", 1.0, 0.3333, 0.3643], ["H", 0.3333, 1.0, 0.3424], ["H", 0.1667, 0.1667, 0.3424], ["H", 0.3333, 0.5, 0.3424], ["H", 0.5, 0.8333, 0.3424], ["H", 0.6667, 0.6667, 0.3424], ["H", 0.6667, 0.1667, 0.3424], ["H", 0.8333, 0.5, 0.3424], ["H", 0.0, 0.8333, 0.3424], ["H", 1.0, 0.3333, 0.3424], ["Ga", 0.0022, 0.5005, 0.0014], ["Ga", 0.1639, 0.8297, 0.9986], ["Ga", 0.0038, 0.0025, 0.0003], ["Ga", 0.1608, 0.3282, 0.0012], ["Ga", 0.3394, 0.6687, 0.9992], ["Ga", 0.3298, 0.1669, 0.0002], ["Ga", 0.5005, 0.5011, 0.0016], ["Ga", 0.6734, 0.8398, 0.0019], ["Ga", 0.5024, 0.9981, 0.9999], ["Ga", 0.6604, 0.3308, 0.0003], ["Ga", 0.8327, 0.6716, 0.9993], ["Ga", 0.8349, 0.1742, 0.9979], ["N", 0.1719, 0.6685, 0.0132], ["N", 0.3334, 0.9983, 0.0116], ["N", 0.1668, 0.1656, 0.0152], ["N", 0.3303, 0.4983, 0.013], ["N", 0.5033, 0.8348, 0.0145], ["N", 0.4973, 0.3322, 0.0147], ["N", 0.6661, 0.6691, 0.0144], ["N", 0.8395, 0.0096, 0.0135], ["N", 0.6661, 0.1669, 0.0135], ["N", 0.8307, 0.501, 0.0121], ["N", 0.0021, 0.8341, 0.0139], ["N", 0.9972, 0.3332, 0.0149], ["Ga", 0.168, 0.6674, 0.0551], ["Ga", 0.3332, 0.9996, 0.0546], ["Ga", 0.1666, 0.1663, 0.056], ["Ga", 0.3325, 0.4998, 0.0552], ["Ga", 0.5003, 0.8335, 0.0557], ["Ga", 0.4994, 0.3328, 0.0559], ["Ga", 0.6669, 0.6671, 0.0558], ["Ga", 0.8351, 0.0027, 0.0552], ["Ga", 0.6671, 0.1666, 0.0552], ["Ga", 0.8326, 0.5003, 0.0548], ["Ga", 0.0006, 0.8336, 0.0553], ["Ga", 0.9989, 0.3324, 0.0558], ["N", 0.0, 0.5, 0.0692], ["N", 0.1667, 0.8333, 0.0692], ["N", 0.0, 0.0, 0.0692], ["N", 0.1667, 0.3333, 0.0692], ["N", 0.3333, 0.6667, 0.0692], ["N", 0.3333, 0.1667, 0.0692], ["N", 0.5, 0.5, 0.0692], ["N", 0.6667, 0.8333, 0.0692], ["N", 0.5, 0.0, 0.0692], ["N", 0.6667, 0.3333, 0.0692], ["N", 0.8333, 0.6667, 0.0692], ["N", 0.8333, 0.1667, 0.0692], ["Ga", 0.0, 0.5, 0.1111], ["Ga", 0.1667, 0.8333, 0.1111], ["Ga", 0.0, 0.0, 0.1111], ["Ga", 0.1667, 0.3333, 0.1111], ["Ga", 0.3333, 0.6667, 0.1111], ["Ga", 0.3333, 0.1667, 0.1111], ["Ga", 0.5, 0.5, 0.1111], ["Ga", 0.6667, 0.8333, 0.1111], ["Ga", 0.5, 0.0, 0.1111], ["Ga", 0.6667, 0.3333, 0.1111], ["Ga", 0.8333, 0.6667, 0.1111], ["Ga", 0.8333, 0.1667, 0.1111], ["N", 0.1667, 0.6667, 0.1248], ["N", 0.3333, 1.0, 0.1248], ["N", 0.1667, 0.1667, 0.1248], ["N", 0.3333, 0.5, 0.1248], ["N", 0.5, 0.8333, 0.1248], ["N", 0.5, 0.3333, 0.1248], ["N", 0.6667, 0.6667, 0.1248], ["N", 0.8333, 1.0, 0.1248], ["N", 0.6667, 0.1667, 0.1248], ["N", 0.8333, 0.5, 0.1248], ["N", 0.0, 0.8333, 0.1248], ["N", 1.0, 0.3333, 0.1248], ["Ga", 0.1667, 0.6667, 0.1667], ["Ga", 0.3333, 1.0, 0.1667], ["Ga", 0.1667, 0.1667, 0.1667], ["Ga", 0.3333, 0.5, 0.1667], ["Ga", 0.5, 0.8333, 0.1667], ["Ga", 0.5, 0.3333, 0.1667], ["Ga", 0.6667, 0.6667, 0.1667], ["Ga", 0.8333, 1.0, 0.1667], ["Ga", 0.6667, 0.1667, 0.1667], ["Ga", 0.8333, 0.5, 0.1667], ["Ga", 0.0, 0.8333, 0.1667], ["Ga", 1.0, 0.3333, 0.1667], ["N", 0.0, 0.5, 0.1804], ["N", 0.1667, 0.8333, 0.1804], ["N", 0.0, 0.0, 0.1804], ["N", 0.1667, 0.3333, 0.1804], ["N", 0.3333, 0.6667, 0.1804], ["N", 0.3333, 0.1667, 0.1804], ["N", 0.5, 0.5, 0.1804], ["N", 0.6667, 0.8333, 0.1804], ["N", 0.5, 0.0, 0.1804], ["N", 0.6667, 0.3333, 0.1804], ["N", 0.8333, 0.6667, 0.1804], ["N", 0.8333, 0.1667, 0.1804], ["Ga", 0.0, 0.5, 0.2222], ["Ga", 0.1667, 0.8333, 0.2222], ["Ga", 0.0, 0.0, 0.2222], ["Ga", 0.1667, 0.3333, 0.2222], ["Ga", 0.3333, 0.6667, 0.2222], ["Ga", 0.3333, 0.1667, 0.2222], ["Ga", 0.5, 0.5, 0.2222], ["Ga", 0.6667, 0.8333, 0.2222], ["Ga", 0.5, 0.0, 0.2222], ["Ga", 0.6667, 0.3333, 0.2222], ["Ga", 0.8333, 0.6667, 0.2222], ["Ga", 0.8333, 0.1667, 0.2222], ["N", 0.1667, 0.6667, 0.2359], ["N", 0.3333, 1.0, 0.2359], ["N", 0.1667, 0.1667, 0.2359], ["N", 0.3333, 0.5, 0.2359], ["N", 0.5, 0.8333, 0.2359], ["N", 0.5, 0.3333, 0.2359], ["N", 0.6667, 0.6667, 0.2359], ["N", 0.8333, 1.0, 0.2359], ["N", 0.6667, 0.1667, 0.2359], ["N", 0.8333, 0.5, 0.2359], ["N", 0.0, 0.8333, 0.2359], ["N", 1.0, 0.3333, 0.2359], ["H", 0.3333, 1.0, 0.2577], ["H", 0.1667, 0.1667, 0.2577], ["H", 0.3333, 0.5, 0.2577], ["H", 0.5, 0.8333, 0.2577], ["H", 0.6667, 0.6667, 0.2577], ["H", 0.6667, 0.1667, 0.2577], ["H", 0.8333, 0.5, 0.2577], ["H", 0.0, 0.8333, 0.2577], ["H", 1.0, 0.3333, 0.2577], ["Ta", 0.5408, 0.8276, 0.9373], ["O", 0.5979, 0.7385, 0.7262], ["O", 0.3988, 0.7239, 0.7512], ["O", 0.6391, 0.648, 0.8222], ["O", 0.0306, 0.5556, 0.9107], ["Ta", 0.646, 0.1621, 0.6617], ["Ta", 0.5422, 0.9107, 0.8741], ["O", 0.093, 0.9486, 0.7871], ["O", 0.6033, 0.2866, 0.9616], ["O", 0.1526, 0.1834, 0.8254], ["O", 0.9346, 0.7789, 0.8365], ["O", 0.9536, 0.2431, 0.8347], ["Ta", 0.9567, 0.3742, 0.9307], ["O", 0.017, 0.4867, 0.9633], ["O", 0.6075, 0.5525, 0.7515], ["O", 0.8299, 0.7112, 0.9618], ["Ta", 0.4464, 0.5822, 0.7541], ["O", 0.9752, 0.9994, 0.6387], ["O", 0.4372, 0.2399, 0.8666], ["O", 0.4207, 0.5623, 0.7935], ["O", 0.7004, 0.2636, 0.7626], ["O", 0.2835, 0.0003, 0.6718], ["O", 0.5096, 0.0151, 0.6393], ["O", 0.4445, 0.9936, 0.8652], ["O", 0.9952, 0.4626, 0.7586], ["Ta", 0.2613, 0.5559, 0.6693], ["O", 0.2254, 0.3726, 0.6406], ["O", 0.6683, 0.7785, 0.9159], ["O", 0.4022, 0.6991, 0.9612], ["O", 0.6177, 0.9955, 0.7477], ["O", 0.808, 0.6472, 0.6374], ["Ta", 0.4505, 0.3349, 0.9387], ["Ta", 0.8291, 0.4561, 0.7597], ["Ta", 0.8179, 0.9899, 0.6674], ["O", 0.3009, 0.3327, 0.9208], ["Ta", 0.0601, 0.9818, 0.8245], ["O", 0.6957, 0.4707, 0.8555], ["Ta", 0.8447, 0.8492, 0.935], ["O", 0.1946, 0.0824, 0.9069], ["O", 0.819, 0.5404, 0.7943], ["Si", 0.8221, 0.0874, 0.8269], ["O", 0.4184, 0.2707, 0.6973], ["Si", 0.5462, 0.4007, 0.874], ["O", 0.9471, 0.7796, 0.9117], ["O", 0.3527, 0.712, 0.6937], ["Si", 0.1126, 0.3061, 0.8226], ["O", 0.0452, 0.2908, 0.9129], ["O", 0.7049, 0.8758, 0.9629], ["Si", 0.7299, 0.1293, 0.7648], ["Si", 0.6754, 0.6458, 0.6515], ["Ta", 0.3552, 0.0742, 0.7077], ["O", 0.193, 0.9906, 0.8508], ["Ta", 0.1097, 0.1699, 0.9326], ["O", 0.7806, 0.1072, 0.6385], ["Ta", 0.4304, 0.5792, 0.8343], ["O", 0.4358, 0.7678, 0.9022], ["O", 0.5274, 0.5156, 0.6394], ["O", 0.7434, 0.0976, 0.7982], ["O", 0.8927, 0.8877, 0.6862], ["Ta", 0.6312, 0.1648, 0.935], ["O", 0.1436, 0.7952, 0.9594], ["Ta", 0.0859, 0.7404, 0.9223], ["O", 0.5316, 0.9885, 0.9599], ["Ta", 0.7783, 0.6114, 0.8278], ["O", 0.1662, 0.1481, 0.6752], ["Ta", 0.337, 0.3096, 0.6656], ["O", 0.8129, 0.2113, 0.9585], ["O", 0.1077, 0.3361, 0.7887], ["O", 0.2322, 0.4512, 0.837], ["O", 0.8904, 0.8323, 0.7436], ["O", 0.6565, 0.9548, 0.6885], ["O", 0.3708, 0.9218, 0.7237], ["O", 0.5827, 0.4258, 0.9073], ["O", 0.4666, 0.146, 0.9168], ["O", 0.8119, 0.2946, 0.6849], ["O", 0.0771, 0.1519, 0.7421], ["O", 0.3072, 0.1803, 0.9613], ["O", 0.2353, 0.8634, 0.9005], ["O", 0.4744, 0.4914, 0.8632], ["O", 0.4672, 0.7521, 0.8458], ["O", 0.0774, 0.3973, 0.7102], ["O", 0.0996, 0.8394, 0.6387], ["O", 0.3721, 0.2228, 0.6354], ["Ta", 0.3146, 0.0566, 0.8841], ["O", 0.3373, 0.6631, 0.6374], ["O", 0.936, 0.0269, 0.9148], ["Ta", 0.0871, 0.9519, 0.6678], ["O", 0.8791, 0.1909, 0.7492], ["O", 0.0583, 0.4548, 0.6603], ["O", 0.009, 0.9979, 0.9608], ["O", 0.1188, 0.9284, 0.7104], ["O", 0.1052, 0.275, 0.9645], ["Si", 0.9689, 0.3277, 0.6834], ["Ta", 0.0735, 0.3256, 0.749], ["O", 0.5082, 0.4844, 0.9628], ["O", 0.5444, 0.1339, 0.6952], ["O", 0.361, 0.4782, 0.6855], ["Ta", 0.741, 0.6834, 0.7242], ["O", 0.9487, 0.1699, 0.6809], ["O", 0.6817, 0.6269, 0.6856], ["O", 0.2888, 0.096, 0.7456], ["O", 0.8888, 0.9868, 0.8216], ["O", 0.7115, 0.0199, 0.8526], ["O", 0.8226, 0.5577, 0.7287], ["Ta", 0.0913, 0.9954, 0.7467], ["O", 0.2822, 0.4284, 0.7434], ["Ta", 0.4934, 0.8541, 0.7203], ["O", 0.6849, 0.7999, 0.6417], ["O", 0.6668, 0.3078, 0.6388], ["O", 0.6285, 0.0113, 0.9107], ["O", 0.7779, 0.3054, 0.9125]]}, "definitions": "The barrier for holes is the channel's valence edge less the insulator's, and that for electrons is the insulator's conduction edge less the channel's. By our own rule, the glass's valence edge passes over one filled level for every 20 anions, which in oxides usually puts it 0.2 to 0.7 eV under the highest, and with nitrogen can put it further. Its conduction edge passes over up to as many empty levels that are spread over fewer than ten atoms.", "run_times": ["r²SCAN and HSE06 on the channel's crystal (4 atoms): 11 s on 16 vCPUs (Intel Xeon).", "melt, quench and vibrations of the glass with PET-MAD, 6 runs (102 atoms): 1,055 to 2,287 s each on 4 vCPUs (AMD EPYC, Intel Xeon).", "r²SCAN relaxation of the glass in the DFT code, 6 runs (102 atoms): 179 to 364 s each on 16 vCPUs (AMD EPYC, Intel Xeon).", "levels of the glass in the DFT code, once with HSE06 and twice with dielectric-dependent PBE0, 6 runs (102 atoms): 189 to 661 s each on 16 vCPUs (AMD EPYC, Intel Xeon).", "melt and quench of the insulator on the channel with PET-MAD, 10 runs (279 atoms): 1,370 to 1,750 s each on 16 vCPUs (AMD EPYC).", "r²SCAN relaxation of the stack in the DFT code, 10 runs (369 atoms): 388 to 799 s each on 16 vCPUs (AMD EPYC, Intel Xeon)."]}